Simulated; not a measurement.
{"material": "amorphous SiO₂/largely crystalline HfO₂ with an oxide layer of 75% In and 25% Mg", "family": "dipole layers between amorphous silica and largely crystalline hafnia", "design": {"dopant": "Mg", "codopant": "In", "share": 75}, "added_cations_1e14_per_cm2": {"In": 5.44, "Mg": 1.81}, "method": "Learned potentials made this structure. NEP89 quenched the two films, and PET-MAD relaxed them, and then, with every mass set to 25 u, melted the middle of the stack at 5000 K, held it at 3200 K for 4.5 ps, cooled it to 1400 K in 9 ps and then to 100 K, and relaxed it. r²SCAN at 500 eV (PAW, Γ point, dipole correction) then relaxed it for up to 12 steps, towards 0.12 eV/Å. Atoms tagged 0 stayed where the potentials put them, and those tagged 2 moved as one body. The undoped stacks' and crystalline oxides' values were calculated beforehand in the DFT code, with the same PAW files. A threshold shift is the vacuum step of a blank, which is the same stack with a layer of HfO₂, less this stack's.", "check_against_measurements": "This method missed its check: for six elements, differences between mean shifts were 0.32 V off, where 0.25 was allowed and predicting no change gives 0.44. That supports a large change's direction, and not its size. The other quantities are unchecked. No measured shift was compared for In.", "limits": "There is no silicon channel, gate metal or fixed charge, and the layer was put at the interface by hand. The potentials have no explicit long-range electrostatics. PET-MAD's energies favour large dipoles more than r²SCAN's do, so it probably exaggerates differences between layers. The slab's free faces can set its gap. The melt's height is fixed by an assumed volume for each oxide, which the added thickness mostly repeats.", "note": "This is one small glass. Its step scatters from glass to glass by 0.6 to 1.2 V, depending on the layer, so only the mean of many is a prediction. A state's shares are as the DFT code divides it among the atoms, and another division would give other shares.", "zero_of_the_shifts": "The blank only adds HfO₂ to HfO₂, which should shift nothing, yet its vacuum step lies 0.26 ± 0.05 V from that of the stack with no layer, for an unknown cause. So the zero of these shifts is unsure by about that much, and those from the blank were mostly more negative than the measured ones.", "threshold_shift_of_all_cells_V": {"mean": -0.276, "standard_error": 0.065, "cells": 128, "mean_from_the_stack_with_no_layer": -0.012}, "r2SCAN": {"vacuum_step_hafnia_less_silica_eV": -1.685, "slab_gap_eV": 3.369, "highest_filled_state_shares": {"O": 0.95, "Si": 0.0, "Hf": 0.04, "Mg": 0.0, "In": 0.01}, "lowest_empty_state_shares": {"O": 0.57, "Si": 0.04, "Hf": 0.05, "Mg": 0.03, "In": 0.32}, "threshold_shift_V": 0.678, "largest_force_left_eV_per_angstrom": 0.116, "dopants": {"In": {"effective_coordination_number": 4.57, "oxygen_bond_angstrom": 2.105, "share_of_its_oxygens_on_Si": 0.43, "share_of_its_oxygens_on_Hf": 0.52}, "Mg": {"effective_coordination_number": 4.11, "oxygen_bond_angstrom": 2.045, "share_of_its_oxygens_on_Si": 0.33, "share_of_its_oxygens_on_Hf": 0.67}}, "Si_O_Si_bridges": 42, "oxygens_on_one_Si": 12, "O_O_bonds": 0}, "structure_from_the_learned_potentials": {"cell_angstrom": [10.5, 10.5, 29.0], "elements": "O Si O Si O O O O O O Si O Si O O O O Si O Si O O O Si O O Si O O O O Si Si Si O O Si O Si O O O O O O O Si Si Si O Si O Si Si O Si O O O O Si O Si Si O O O O O O Si O O Hf O O Hf Hf Hf Hf O Hf O O Hf O Hf Hf Hf Hf O Hf O O O Hf O O Hf Hf O O O O O O O O O O O Hf Hf O O O O O Hf O Hf Hf O Hf Hf O O O Hf O O O O O O O Hf O O O O O O O O Mg Mg In O O In In In O O O O O In O O O In", "tags": "0111001110100100101001000110011000001110001100011101000001111011111110112112122221121222211112211221122221221212112122212112111222211211111212111111111111111111111", "positions_angstrom": [[3.092, 1.121, 7.818], [10.145, 8.606, 11.795], [5.122, 6.517, 10.085], [2.552, 9.781, 11.08], [2.183, 6.984, 6.027], [3.866, 6.94, 8.067], [1.884, 2.219, 9.803], [10.031, 7.869, 10.372], [2.706, 9.468, 17.541], [9.058, 6.115, 8.736], [8.215, 0.164, 15.915], [5.565, 9.463, 7.66], [1.804, 0.98, 8.783], [0.46, 5.503, 10.691], [3.583, 2.873, 6.004], [0.832, 9.074, 6.665], [8.533, 1.148, 10.118], [8.568, 6.41, 7.226], [1.94, 10.094, 9.61], [7.041, 9.083, 8.221], [3.903, 4.361, 8.301], [2.372, 5.322, 15.356], [1.005, 6.893, 8.338], [4.42, 4.039, 6.787], [9.868, 6.897, 6.336], [3.912, 8.895, 10.886], [5.871, 2.355, 11.614], [9.535, 0.22, 5.657], [8.294, 2.97, 8.286], [8.116, 10.222, 17.576], [2.71, 0.759, 11.826], [8.001, 0.454, 6.19], [0.483, 0.132, 6.392], [3.167, 1.306, 6.213], [6.786, 10.088, 5.452], [8.024, 4.979, 6.603], [1.861, 5.1, 11.457], [6.829, 1.11, 15.902], [9.29, 3.029, 12.686], [7.524, 7.674, 7.468], [7.779, 2.079, 6.011], [0.487, 0.898, 7.839], [6.6, 8.78, 9.778], [8.696, 1.514, 12.751], [7.997, 10.326, 7.719], [5.934, 3.531, 6.993], [3.774, 6.914, 6.423], [8.286, 2.747, 9.92], [2.801, 2.256, 11.151], [5.074, 4.828, 19.972], [7.532, 3.424, 6.935], [4.589, 5.584, 14.045], [3.947, 5.738, 9.174], [5.308, 9.598, 6.063], [4.627, 8.132, 5.711], [0.841, 7.464, 6.814], [4.285, 0.281, 5.645], [6.823, 3.142, 10.539], [5.841, 2.959, 13.124], [8.892, 9.659, 11.777], [8.125, 0.554, 11.572], [4.343, 5.45, 5.959], [10.424, 6.539, 9.54], [5.398, 8.034, 10.722], [9.323, 3.398, 11.062], [1.253, 9.137, 11.909], [4.393, 2.451, 10.942], [2.866, 5.459, 10.283], [6.488, 0.79, 11.703], [1.712, 0.873, 5.58], [3.059, 6.181, 14.147], [2.146, 3.541, 11.911], [3.633, 3.079, 21.541], [6.247, 8.248, 18.013], [1.816, 10.376, 14.916], [8.834, 8.326, 23.496], [1.28, 7.978, 17.948], [10.13, 3.074, 23.124], [2.219, 8.327, 22.023], [4.882, 3.075, 23.126], [6.354, 10.075, 21.734], [6.901, 4.799, 17.7], [5.462, 8.537, 16.253], [8.883, 6.574, 21.538], [9.054, 10.115, 19.457], [8.833, 1.328, 23.496], [10.13, 6.574, 23.124], [10.132, 10.074, 23.125], [7.467, 1.325, 22.02], [1.423, 4.69, 17.816], [2.343, 8.339, 19.882], [6.642, 1.379, 17.984], [4.956, 10.166, 14.143], [8.882, 10.074, 21.538], [3.584, 8.328, 23.499], [6.643, 4.955, 14.274], [10.024, 7.807, 13.191], [3.584, 4.831, 23.5], [2.218, 4.828, 22.024], [3.978, 6.392, 19.444], [2.631, 6.488, 17.871], [0.774, 4.825, 23.546], [3.584, 1.328, 23.498], [8.834, 4.826, 23.497], [1.105, 6.577, 21.735], [0.285, 3.83, 19.119], [8.884, 3.075, 21.538], [6.027, 8.324, 23.544], [10.23, 1.138, 19.409], [6.356, 3.074, 21.735], [8.209, 4.984, 16.058], [4.882, 10.074, 23.125], [3.927, 3.258, 19.484], [3.525, 2.134, 14.993], [6.026, 1.324, 23.547], [0.084, 6.235, 18.249], [1.105, 3.075, 21.737], [1.105, 10.077, 21.736], [7.468, 4.825, 22.02], [7.601, 1.252, 19.839], [2.217, 1.326, 22.024], [9.018, 6.769, 19.354], [7.69, 8.388, 19.845], [7.467, 8.325, 22.021], [3.608, 9.926, 19.353], [2.509, 4.813, 19.872], [5.362, 10.413, 18.368], [3.633, 10.076, 21.54], [4.881, 6.574, 23.124], [6.354, 6.574, 21.733], [3.634, 6.578, 21.54], [5.527, 6.295, 17.943], [0.174, 7.981, 16.219], [0.776, 8.325, 23.548], [8.115, 9.279, 15.11], [3.048, 1.334, 19.788], [9.23, 2.858, 19.468], [4.891, 8.234, 19.506], [8.028, 4.906, 19.556], [0.776, 1.324, 23.548], [7.222, 6.782, 14.524], [6.026, 4.824, 23.546], [7.934, 7.017, 17.649], [0.733, 3.33, 16.386], [0.082, 2.995, 13.686], [8.748, 7.307, 15.736], [5.357, 1.514, 14.431], [0.946, 8.609, 14.397], [5.897, 4.115, 15.947], [6.013, 7.904, 12.177], [9.278, 3.25, 15.704], [3.859, 3.979, 15.76], [1.423, 1.885, 14.933], [3.147, 3.631, 17.678], [2.914, 7.783, 14.492], [9.463, 1.139, 15.618], [2.164, 5.991, 12.773], [8.307, 4.024, 13.534], [3.676, 9.543, 15.629], [5.644, 3.013, 18.324], [8.195, 2.887, 17.713], [10.232, 8.545, 19.19], [6.275, 8.581, 14.098]]}, "structure_after_r2SCAN": {"cell_angstrom": [10.5, 10.5, 29.0], "elements": "O Si O Si O O O O O O Si O Si O O O O Si O Si O O O Si O O Si O O O O Si Si Si O O Si O Si O O O O O O O Si Si Si O Si O Si Si O Si O O O O Si O Si Si O O O O O O Si O O Hf O O Hf Hf Hf Hf O Hf O O Hf O Hf Hf Hf Hf O Hf O O O Hf O O Hf Hf O O O O O O O O O O O Hf Hf O O O O O Hf O Hf Hf O Hf Hf O O O Hf O O O O O O O Hf O O O O O O O O Mg Mg In O O In In In O O O O O In O O O In", "tags": "0111001110100100101001000110011000001110001100011101000001111011111110112112122221121222211112211221122221221212112122212112111222211211111212111111111111111111111", "positions_angstrom": [[3.092, 1.121, 7.818], [10.102, 8.581, 11.72], [5.14, 6.487, 10.055], [2.534, 9.76, 11.068], [2.183, 6.984, 6.027], [3.866, 6.94, 8.067], [1.828, 2.218, 9.798], [10.032, 7.887, 10.286], [2.577, 9.36, 17.331], [9.058, 6.115, 8.736], [8.156, 0.054, 15.7], [5.565, 9.463, 7.66], [1.804, 0.98, 8.783], [0.429, 5.463, 10.638], [3.583, 2.873, 6.004], [0.832, 9.074, 6.665], [8.465, 1.092, 10.062], [8.568, 6.41, 7.226], [1.95, 10.09, 9.592], [7.041, 9.083, 8.221], [3.903, 4.361, 8.301], [2.244, 5.209, 15.227], [1.005, 6.893, 8.338], [4.42, 4.039, 6.787], [9.868, 6.897, 6.336], [3.89, 8.861, 10.869], [5.812, 2.298, 11.507], [9.535, 0.22, 5.657], [8.294, 2.97, 8.286], [8.017, 10.094, 17.346], [2.674, 0.746, 11.808], [8.001, 0.454, 6.19], [0.483, 0.132, 6.392], [3.167, 1.306, 6.213], [6.786, 10.088, 5.452], [8.024, 4.979, 6.603], [1.824, 5.083, 11.409], [6.769, 0.995, 15.665], [9.234, 2.97, 12.579], [7.524, 7.674, 7.468], [7.779, 2.079, 6.011], [0.487, 0.898, 7.839], [6.591, 8.78, 9.768], [8.576, 1.483, 12.671], [7.997, 10.326, 7.719], [5.934, 3.531, 6.993], [3.774, 6.914, 6.423], [8.254, 2.693, 9.881], [2.766, 2.238, 11.126], [4.956, 4.692, 19.724], [7.532, 3.424, 6.935], [4.47, 5.493, 13.93], [3.947, 5.738, 9.174], [5.308, 9.598, 6.063], [4.627, 8.132, 5.711], [0.841, 7.464, 6.814], [4.285, 0.281, 5.645], [6.788, 3.098, 10.478], [5.757, 2.916, 13.008], [8.849, 9.626, 11.726], [8.043, 0.493, 11.505], [4.343, 5.45, 5.959], [10.421, 6.53, 9.513], [5.382, 8.014, 10.678], [9.315, 3.338, 10.972], [1.212, 9.119, 11.872], [4.344, 2.404, 10.829], [2.856, 5.48, 10.275], [6.403, 0.731, 11.614], [1.712, 0.873, 5.58], [2.958, 6.117, 14.076], [2.158, 3.543, 11.887], [3.487, 2.944, 21.291], [6.139, 8.123, 17.82], [1.718, 10.28, 14.762], [8.687, 8.19, 23.245], [1.168, 7.861, 17.756], [9.984, 2.939, 22.874], [2.073, 8.191, 21.773], [4.736, 2.939, 22.875], [6.208, 9.939, 21.483], [6.75, 4.656, 17.516], [5.376, 8.471, 16.064], [8.736, 6.438, 21.288], [8.931, 9.987, 19.226], [8.687, 1.192, 23.245], [9.984, 6.438, 22.873], [9.985, 9.938, 22.874], [7.321, 1.189, 21.77], [1.323, 4.582, 17.593], [2.21, 8.217, 19.649], [6.534, 1.237, 17.743], [4.856, 10.079, 13.945], [8.736, 9.938, 21.288], [3.438, 8.192, 23.249], [6.547, 4.858, 14.114], [9.961, 7.697, 13.053], [3.438, 4.696, 23.249], [2.072, 4.692, 21.774], [3.866, 6.265, 19.209], [2.524, 6.383, 17.652], [0.628, 4.69, 23.296], [3.438, 1.192, 23.248], [8.688, 4.691, 23.246], [0.959, 6.441, 21.484], [0.147, 3.722, 18.88], [8.738, 2.94, 21.287], [5.881, 8.188, 23.293], [10.103, 1.006, 19.162], [6.209, 2.939, 21.485], [8.096, 4.863, 15.929], [4.735, 9.938, 22.874], [3.807, 3.112, 19.239], [3.432, 1.982, 14.814], [5.88, 1.189, 23.296], [-0.02, 6.118, 18.032], [0.959, 2.94, 21.486], [0.959, 9.941, 21.485], [7.322, 4.689, 21.77], [7.471, 1.107, 19.599], [2.071, 1.191, 21.774], [8.898, 6.643, 19.109], [7.552, 8.265, 19.614], [7.321, 8.19, 21.77], [3.489, 9.807, 19.114], [2.388, 4.676, 19.621], [5.231, 10.299, 18.136], [3.487, 9.941, 21.29], [4.735, 6.439, 22.874], [6.208, 6.439, 21.483], [3.488, 6.442, 21.289], [5.412, 6.188, 17.718], [0.051, 7.885, 16.048], [0.63, 8.19, 23.297], [8.07, 9.183, 14.882], [2.91, 1.207, 19.551], [9.117, 2.73, 19.231], [4.76, 8.112, 19.292], [7.899, 4.772, 19.334], [0.63, 1.189, 23.298], [7.106, 6.67, 14.402], [5.88, 4.688, 23.296], [7.829, 6.923, 17.437], [0.631, 3.208, 16.2], [0.04, 2.899, 13.53], [8.671, 7.171, 15.545], [5.282, 1.407, 14.246], [0.87, 8.51, 14.261], [5.79, 3.976, 15.765], [6.014, 7.821, 12.109], [9.17, 3.139, 15.541], [3.754, 3.845, 15.526], [1.316, 1.76, 14.777], [3.046, 3.506, 17.444], [2.833, 7.701, 14.459], [9.414, 1.027, 15.455], [2.054, 6.0, 12.711], [8.254, 3.976, 13.408], [3.592, 9.513, 15.453], [5.53, 2.851, 18.119], [8.076, 2.741, 17.493], [10.102, 8.412, 18.986], [6.199, 8.508, 13.998]]}, "run_times": ["melt and quench of 2 cells with the learned potential PET-MAD, 64 runs (163 atoms): 2,043 to 5,865 s each on 4 vCPUs (AMD EPYC, Intel Xeon).", "r²SCAN relaxation, 128 runs (163 atoms): 87 to 713 s each on 16 vCPUs (AMD EPYC, Intel Xeon).", "HSE06 single point, 4 runs (163 atoms): 634 to 851 s each on 16 vCPUs (AMD EPYC, Intel Xeon)."]}